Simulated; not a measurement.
{"material": "amorphous SiO₂/largely crystalline HfO₂ with an oxide layer of 75% Mo and 25% La", "family": "dipole layers between amorphous silica and largely crystalline hafnia", "design": {"dopant": "Mo", "codopant": "La", "share": 25}, "added_cations_1e14_per_cm2": {"La": 1.81, "Mo": 5.44}, "method": "Learned potentials made this structure. NEP89 quenched the two films, and PET-MAD relaxed them, and then, with every mass set to 25 u, melted the middle of the stack at 5000 K, held it at 3200 K for 4.5 ps, cooled it to 1400 K in 9 ps and then to 100 K, and relaxed it. r²SCAN at 500 eV (PAW, Γ point, dipole correction) then relaxed it for up to 12 steps, towards 0.12 eV/Å. Atoms tagged 0 stayed where the potentials put them, and those tagged 2 moved as one body. The undoped stacks' and crystalline oxides' values were calculated beforehand in the DFT code, with the same PAW files. A threshold shift is the vacuum step of a blank, which is the same stack with a layer of HfO₂, less this stack's.", "check_against_measurements": "This method missed its check: for six elements, differences between mean shifts were 0.32 V off, where 0.25 was allowed and predicting no change gives 0.44. That supports a large change's direction, and not its size. The other quantities are unchecked. No measured shift was compared for Mo.", "limits": "There is no silicon channel, gate metal or fixed charge, and the layer was put at the interface by hand. The potentials have no explicit long-range electrostatics. PET-MAD's energies favour large dipoles more than r²SCAN's do, so it probably exaggerates differences between layers. The slab's free faces can set its gap. The melt's height is fixed by an assumed volume for each oxide, which the added thickness mostly repeats.", "note": "This is one small glass. Its step scatters from glass to glass by 0.6 to 1.2 V, depending on the layer, so only the mean of many is a prediction. A state's shares are as the DFT code divides it among the atoms, and another division would give other shares.", "zero_of_the_shifts": "The blank only adds HfO₂ to HfO₂, which should shift nothing, yet its vacuum step lies 0.26 ± 0.05 V from that of the stack with no layer, for an unknown cause. So the zero of these shifts is unsure by about that much, and those from the blank were mostly more negative than the measured ones.", "threshold_shift_of_all_cells_V": {"mean": -0.326, "standard_error": 0.084, "cells": 125, "mean_from_the_stack_with_no_layer": -0.053}, "r2SCAN": {"vacuum_step_hafnia_less_silica_eV": -2.273, "slab_gap_eV": 1.136, "highest_filled_state_shares": {"O": 0.96, "Si": 0.03, "Hf": 0.0, "Mo": 0.0, "La": 0.0}, "lowest_empty_state_shares": {"O": 0.35, "Si": 0.0, "Hf": 0.03, "Mo": 0.61, "La": 0.0}, "threshold_shift_V": 0.651, "largest_force_left_eV_per_angstrom": 0.106, "dopants": {"La": {"effective_coordination_number": 4.53, "oxygen_bond_angstrom": 2.34, "share_of_its_oxygens_on_Si": 0.3, "share_of_its_oxygens_on_Hf": 0.2}, "Mo": {"effective_coordination_number": 4.06, "oxygen_bond_angstrom": 1.792, "share_of_its_oxygens_on_Si": 0.16, "share_of_its_oxygens_on_Hf": 0.36}}, "Si_O_Si_bridges": 44, "oxygens_on_one_Si": 8, "O_O_bonds": 0}, "structure_from_the_learned_potentials": {"cell_angstrom": [10.5, 10.5, 30.0], "elements": "O Si O Si O O O Si Si Si Si O O O O O O O Si O O O O O O O O Si Si O O O Si Si Si Si O O O O O Si O Si Si O O Si O O O Si Si Si O O Si O O O O O O O O O O Si Si O O Si O O O O Hf O Hf O Hf O O O O O O O Hf O O O O Hf O Hf Hf Hf Hf Hf O O O O O O O O Hf Hf O O O O O O O O Hf Hf O O Hf O Hf O O Hf O Hf O Hf O O Hf O Hf O Hf Hf O Hf O O O Mo Mo O Mo O O O O O La Mo O O O O O O O O O O O La O O Mo O Mo", "tags": "11100011011101111000110011011101001011001111000111100000000100000100000112211211111112122112122122112222121111211122211212222222211211212212112211111111111111111111111111111", "positions_angstrom": [[8.513, 2.452, 12.189], [2.369, 0.107, 11.839], [6.868, 2.632, 9.8], [8.991, 2.382, 6.124], [5.299, 9.043, 7.024], [9.316, 6.219, 5.039], [9.149, 2.804, 15.625], [5.739, 7.504, 12.682], [4.609, 7.704, 7.607], [0.76, 5.479, 10.009], [5.496, 10.458, 12.554], [1.774, 9.441, 8.847], [9.418, 9.768, 7.386], [5.945, 7.294, 15.855], [6.944, 5.653, 9.48], [1.481, 0.879, 12.879], [4.294, 5.124, 9.414], [3.86, 3.095, 7.912], [1.38, 1.75, 6.484], [6.755, 5.609, 5.031], [1.753, 9.108, 11.453], [4.895, 7.593, 9.189], [10.026, 8.776, 5.038], [5.055, 3.831, 5.772], [6.328, 1.022, 11.712], [8.484, 0.925, 9.961], [8.08, 2.36, 7.478], [5.443, 6.188, 9.869], [4.452, 7.651, 15.338], [3.061, 5.529, 12.893], [10.437, 7.407, 7.236], [6.113, 9.005, 12.207], [5.292, 5.45, 5.705], [2.692, 6.386, 6.056], [2.412, 0.433, 8.956], [8.342, 5.941, 8.664], [5.411, 6.519, 11.451], [9.749, 5.502, 9.385], [0.071, 2.704, 6.397], [8.96, 0.892, 5.42], [1.786, 4.369, 9.393], [1.222, 8.506, 10.056], [3.522, 6.348, 15.77], [7.271, 6.732, 15.083], [9.948, 10.167, 5.888], [8.339, 5.241, 7.224], [8.464, 3.611, 5.206], [7.537, 1.539, 8.757], [7.0, 6.902, 13.493], [8.578, 7.484, 15.601], [3.918, 10.439, 12.267], [4.161, 2.634, 6.39], [5.199, 0.071, 7.539], [8.218, 5.172, 5.605], [0.951, 0.298, 5.885], [2.693, 2.35, 5.718], [10.4, 7.28, 5.605], [2.547, 5.174, 7.149], [3.906, 0.121, 8.517], [10.132, 8.597, 9.748], [8.208, 7.57, 8.505], [5.4, 6.366, 7.072], [3.919, 6.022, 5.021], [6.625, 0.3, 8.246], [1.715, 1.569, 8.047], [2.34, 0.972, 10.455], [4.995, 1.237, 6.412], [9.597, 8.398, 8.236], [3.162, 4.442, 8.476], [3.12, 7.67, 6.95], [1.366, 6.71, 5.204], [7.587, 1.82, 11.077], [1.596, 5.98, 17.558], [1.743, 9.629, 24.974], [1.744, 6.132, 24.979], [2.696, 4.461, 19.176], [3.976, 4.383, 20.85], [1.741, 2.629, 24.975], [9.302, 4.266, 20.914], [10.426, 6.12, 21.328], [6.574, 2.508, 19.598], [7.137, 7.817, 19.456], [6.111, 9.971, 17.534], [5.272, 6.283, 21.137], [3.953, 1.268, 16.329], [4.148, 4.382, 22.965], [7.39, 5.096, 15.301], [9.397, 4.387, 22.964], [2.894, 7.88, 24.55], [5.308, 9.708, 21.342], [10.48, 9.537, 21.285], [9.401, 7.879, 22.965], [0.926, 9.593, 17.527], [2.89, 0.88, 24.547], [6.668, 0.882, 23.162], [1.238, 9.575, 19.67], [0.308, 9.63, 23.445], [5.558, 6.131, 23.449], [3.796, 7.953, 20.845], [8.983, 7.773, 20.804], [9.394, 0.886, 22.962], [1.423, 4.382, 23.16], [9.434, 9.634, 24.913], [9.432, 2.634, 24.915], [0.121, 4.298, 19.418], [9.436, 6.131, 24.921], [3.859, 3.922, 16.887], [7.954, 5.766, 20.506], [1.268, 6.075, 19.697], [1.288, 2.558, 19.465], [6.672, 4.383, 23.159], [7.891, 3.309, 18.193], [0.077, 2.571, 21.294], [7.141, 5.648, 17.846], [4.144, 0.881, 22.965], [6.995, 6.131, 24.978], [4.185, 9.632, 24.923], [0.898, 2.246, 17.455], [4.219, 10.165, 17.564], [8.139, 0.882, 24.547], [2.729, 6.062, 21.134], [4.185, 6.129, 24.918], [8.144, 7.88, 24.549], [1.428, 7.881, 23.159], [2.89, 4.379, 24.549], [6.992, 2.633, 24.976], [6.675, 7.88, 23.161], [5.554, 2.632, 23.449], [6.994, 9.63, 24.976], [9.116, 0.802, 20.873], [2.259, 7.839, 19.443], [5.556, 9.63, 23.45], [7.698, 0.842, 19.423], [5.288, 2.597, 21.337], [0.305, 2.632, 23.446], [10.222, 7.72, 19.257], [8.142, 4.382, 24.548], [1.419, 0.881, 23.158], [3.854, 0.846, 20.856], [0.307, 6.132, 23.449], [2.584, 0.638, 19.136], [6.442, 9.746, 19.528], [4.15, 7.887, 22.968], [4.182, 2.631, 24.917], [2.67, 9.655, 21.213], [6.415, 6.098, 19.298], [8.303, 4.015, 16.534], [8.941, 0.488, 17.194], [5.164, 1.889, 15.137], [8.028, 9.532, 21.01], [1.549, 6.916, 9.92], [4.603, 6.351, 18.404], [3.778, 8.881, 16.108], [5.587, 4.316, 19.521], [0.102, 7.473, 16.367], [0.094, 0.67, 16.935], [6.485, 2.651, 15.983], [0.516, 5.191, 11.606], [5.703, 0.394, 14.136], [9.569, 5.147, 16.855], [0.926, 6.913, 14.197], [5.137, 1.071, 19.28], [2.78, 2.625, 20.892], [8.02, 2.72, 21.008], [4.455, 2.993, 14.083], [1.05, 4.065, 14.183], [0.23, 0.45, 15.214], [10.304, 2.141, 13.526], [0.027, 0.847, 19.432], [4.488, 7.713, 13.724], [3.382, 5.454, 17.381], [4.512, 8.904, 19.187], [1.419, 5.496, 13.234]]}, "structure_after_r2SCAN": {"cell_angstrom": [10.5, 10.5, 30.0], "elements": "O Si O Si O O O Si Si Si Si O O O O O O O Si O O O O O O O O Si Si O O O Si Si Si Si O O O O O Si O Si Si O O Si O O O Si Si Si O O Si O O O O O O O O O O Si Si O O Si O O O O Hf O Hf O Hf O O O O O O O Hf O O O O Hf O Hf Hf Hf Hf Hf O O O O O O O O Hf Hf O O O O O O O O Hf Hf O O Hf O Hf O O Hf O Hf O Hf O O Hf O Hf O Hf Hf O Hf O O O Mo Mo O Mo O O O O O La Mo O O O O O O O O O O O La O O Mo O Mo", "tags": "11100011011101111000110011011101001011001111000111100000000100000100000112211211111112122112122122112222121111211122211212222222211211212212112211111111111111111111111111111", "positions_angstrom": [[8.715, 1.878, 12.251], [2.526, -0.082, 11.826], [7.0, 2.377, 9.99], [8.991, 2.382, 6.124], [5.299, 9.043, 7.024], [9.316, 6.219, 5.039], [9.021, 2.026, 15.81], [5.663, 6.972, 12.858], [4.609, 7.704, 7.607], [0.775, 5.47, 9.961], [5.64, 10.045, 12.569], [1.769, 9.444, 8.805], [9.418, 9.768, 7.386], [5.892, 6.444, 15.972], [6.955, 5.636, 9.49], [1.743, 0.572, 13.027], [4.302, 5.103, 9.382], [3.86, 3.095, 7.912], [1.38, 1.75, 6.484], [6.755, 5.609, 5.031], [1.84, 8.97, 11.397], [4.91, 7.569, 9.199], [10.026, 8.776, 5.038], [5.055, 3.831, 5.772], [6.658, 0.35, 11.644], [8.662, 0.723, 9.791], [8.08, 2.36, 7.478], [5.442, 6.145, 9.855], [4.377, 6.739, 15.49], [2.998, 4.748, 12.982], [10.437, 7.407, 7.236], [6.104, 8.504, 12.616], [5.292, 5.45, 5.705], [2.692, 6.386, 6.056], [2.412, 0.43, 8.959], [8.342, 5.941, 8.664], [5.316, 6.294, 11.457], [9.752, 5.491, 9.375], [0.071, 2.704, 6.397], [8.96, 0.892, 5.42], [1.789, 4.33, 9.394], [1.259, 8.457, 9.983], [3.606, 5.313, 15.925], [7.192, 5.892, 15.142], [9.948, 10.167, 5.888], [8.339, 5.241, 7.224], [8.464, 3.611, 5.206], [7.615, 1.468, 8.748], [6.868, 6.155, 13.57], [8.515, 6.646, 15.62], [4.104, 10.167, 12.123], [4.161, 2.634, 6.39], [5.199, 0.071, 7.539], [8.218, 5.172, 5.605], [0.951, 0.298, 5.885], [2.693, 2.35, 5.718], [10.4, 7.28, 5.605], [2.547, 5.174, 7.149], [3.906, 0.121, 8.517], [10.16, 8.56, 9.745], [8.208, 7.57, 8.505], [5.4, 6.366, 7.072], [3.919, 6.022, 5.021], [6.625, 0.3, 8.246], [1.715, 1.569, 8.047], [2.38, 0.875, 10.504], [4.995, 1.237, 6.412], [9.597, 8.398, 8.236], [3.162, 4.442, 8.476], [3.12, 7.67, 6.95], [1.366, 6.71, 5.204], [7.792, 1.373, 11.073], [1.483, 4.951, 17.646], [1.542, 8.571, 25.097], [1.543, 5.073, 25.101], [2.548, 3.438, 19.323], [3.8, 3.319, 20.977], [1.54, 1.57, 25.097], [9.109, 3.218, 21.012], [10.241, 5.065, 21.447], [6.457, 1.478, 19.709], [6.984, 6.758, 19.567], [5.971, 8.93, 17.664], [5.101, 5.261, 21.262], [3.912, 0.272, 16.377], [3.947, 3.323, 23.087], [7.343, 4.274, 15.393], [9.197, 3.328, 23.086], [2.693, 6.822, 24.672], [5.14, 8.668, 21.467], [10.304, 8.486, 21.403], [9.2, 6.821, 23.088], [0.702, 8.602, 17.648], [2.69, -0.179, 24.67], [6.468, -0.176, 23.284], [1.065, 8.534, 19.782], [0.107, 8.571, 23.568], [5.358, 5.072, 23.572], [3.612, 6.928, 20.956], [8.818, 6.725, 20.924], [9.194, -0.173, 23.085], [1.222, 3.323, 23.283], [9.233, 8.575, 25.036], [9.231, 1.575, 25.037], [-0.021, 3.265, 19.558], [9.235, 5.073, 25.043], [3.57, 2.852, 17.043], [7.749, 4.706, 20.61], [1.109, 5.035, 19.84], [1.126, 1.534, 19.604], [6.472, 3.324, 23.281], [7.823, 2.402, 18.436], [-0.109, 1.527, 21.416], [6.841, 4.629, 17.957], [3.943, -0.178, 23.087], [6.794, 5.072, 25.1], [3.984, 8.574, 25.045], [0.783, 1.28, 17.599], [4.087, 9.212, 17.696], [7.939, -0.177, 24.669], [2.55, 5.022, 21.277], [3.984, 5.07, 25.04], [7.943, 6.822, 24.671], [1.227, 6.822, 23.281], [2.69, 3.32, 24.671], [6.791, 1.575, 25.098], [6.474, 6.821, 23.283], [5.354, 1.574, 23.571], [6.793, 8.571, 25.098], [8.954, -0.244, 20.991], [2.091, 6.801, 19.556], [5.355, 8.572, 23.572], [7.552, -0.199, 19.538], [5.113, 1.535, 21.455], [0.104, 1.573, 23.568], [10.068, 6.693, 19.396], [7.941, 3.323, 24.671], [1.218, -0.178, 23.28], [3.707, -0.206, 20.966], [0.106, 5.074, 23.571], [2.447, -0.418, 19.236], [6.294, 8.705, 19.643], [3.949, 6.828, 23.09], [3.981, 1.572, 25.04], [2.488, 8.617, 21.33], [6.178, 5.094, 19.443], [8.131, 3.182, 16.74], [8.784, -0.348, 17.248], [5.013, 1.272, 15.348], [7.865, 8.48, 21.122], [1.582, 6.879, 9.78], [4.401, 5.334, 18.634], [3.598, 7.859, 16.324], [5.454, 3.289, 19.7], [-0.01, 6.541, 16.474], [-0.046, -0.272, 17.053], [6.263, 2.023, 16.342], [0.552, 5.265, 11.578], [5.783, 0.13, 14.117], [9.346, 4.353, 17.138], [1.132, 6.363, 14.399], [4.992, 0.053, 19.385], [2.613, 1.567, 21.021], [7.843, 1.66, 21.162], [4.175, 2.423, 14.458], [0.667, 3.616, 14.039], [0.18, -0.416, 15.332], [10.333, 1.433, 13.727], [-0.126, -0.183, 19.55], [4.387, 6.986, 13.894], [3.225, 4.437, 17.48], [4.346, 7.909, 19.32], [1.363, 5.026, 13.237]]}, "run_times": ["melt and quench of 2 cells with the learned potential PET-MAD, 64 runs (173 atoms): 2,351 to 5,609 s each on 4 vCPUs (AMD EPYC, Intel Xeon).", "r²SCAN relaxation, 127 runs (173 atoms): 161 to 933 s each on 16 vCPUs (AMD EPYC, Intel Xeon).", "HSE06 single point, 4 runs (173 atoms): 524 to 1,061 s each on 16 vCPUs (AMD EPYC, Intel Xeon)."]}